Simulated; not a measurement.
{"material": "Fm-3m TiN(100) on Fm-3m AcH₂(111)", "family": "joints between two conductors", "design": {"substrate": "AcH2", "film": "TiN", "fit": 1}, "method": "One abrupt interface between two stoichiometric slabs in vacuum, at 0 K, with the film strained to the substrate. Indices are on the axes of each space group's standard setting. Each crystal was relaxed beforehand in r²SCAN+rVV10 in VASP. The learned potential PET-MAD ranked its faces and endings, and with D3 chose the arrangement, and but for magnetic metals and some other magnets set the film's thinning and inner displacements and each slab's far face, which DFT holds as they are. r²SCAN+rVV10 in our DFT code (PAW, 480 eV, dipole correction) relaxed up to 6 Å on each side of the interface, and the same atoms of each slab alone, for up to three pairs of endings. The values are those of the pair with the highest work of separation less the cost of its two cuts, which is the potential's less what the bare slabs gain in DFT.", "check_against_measurements": {"summary": "The works were compared with published values for 30 pairs. The 6 pairs of solid elements, whose values rest on estimated surface energies, were 0.27 J/m² off (root mean square), but the 24 of a metal on a carbide, nitride or boride, mostly measured as liquid drops and then raised by 28% (the median by which the solid metals' calculated surface energies exceed their liquids' measured surface tensions), were 1.3 J/m² too high on average, and their differences hardly beat predicting none (1.15 against 1.26 J/m²). The work functions of 41 faces, nearly all of elements, were 0.31 eV off, and 0.11 eV too low on average. Works between other compounds, and the distance, are unchecked. About a fifth of the library was added after this comparison: most of its magnets, ordered alloys and semimetals, every crystal of over 24 atoms, and those with Pr, Nd or a noble gas.", "properties": {"work of separation": {"bar": "missed, with an error in a change of 1.18 J/m², against a bar of 0.45 and 1.44 for predicting no change", "least_change_taken_as_resolved": "1.45 J/m²"}, "contact potential": {"bar": "missed, with an error in a change of 0.41 eV, against a bar of 0.30 and 0.82 for predicting no change", "least_change_taken_as_resolved": "0.45 eV"}}}, "warnings": ["Nothing tests how far the two crystals would react in time, or whether this interface could be grown. Other faces, endings or oxygen contents can give very different values."], "substrate": {"formula": "AcH2", "space_group": "Fm-3m", "lattice_lengths_A": [5.901, 5.901, 5.901], "face": "(111)", "cells_in_the_ending": 1, "outer_planes_before_relaxing": "H, Ac at 0.9 Å, H at 1.7 Å", "on_the_relaxed_bare_face": "each element's outermost atom lies at a depth of 0.0 Å for H and 0.9 Å for Ac", "bare_work_function_eV": 2.32}, "film": {"formula": "TiN", "space_group": "Fm-3m", "lattice_lengths_A": [4.233, 4.233, 4.233], "face": "(100)", "cells_in_the_ending": 1, "outer_planes_before_relaxing": "TiN, TiN at 2.1 Å", "on_the_relaxed_bare_face": "each element's outermost atom lies at a depth of 0.0 Å for N and 0.2 Å for Ti", "note": "The lattice lengths are the unstrained crystal's, and the bare levels the strained film's.", "bare_work_function_eV": 2.81}, "fit": "5 cells of TiN(100) on 3 of AcH₂(111), with [001] along [10-1], in 45.2 Å² and 96 atoms; the film is strained by +2.5% and −1.4% in the plane and +0.1% along its normal", "values": {"work_of_separation_J_per_m2": 1.15, "shortest_distance_across_A": 2.0, "contact_potential_eV": 0.49}, "standard_errors": {}, "definitions": {"work_of_separation_J_per_m2": "The energy to part the interface into two relaxed slabs, with the film still strained.", "shortest_distance_across_A": "The shortest distance between an atom of the substrate and one of the film.", "contact_potential_eV": "The film's work function less the substrate's, on the bare faces that join."}, "search": ["the learned potential PET-MAD, with D3's dispersion, relaxed 32 placings, and has a work of separation of 1.24 J/m² for this one", "AcH₂ ends, before relaxing and in one cell of its face, in H, Ac at 0.9 Å, H at 1.7 Å", "TiN ends, before relaxing and in one cell of its face, in TiN, TiN at 2.1 Å"], "other_endings": [], "bonding": "shortest distance across 2.00 Å (Ti–H, the film's atom first); contacts within 1.17 times their covalent radii and 0.7 Å of both atoms' shortest: Ti–H 4.4 per nm² at 2.00–2.03 Å, N–Ac 6.6 per nm² at 2.77–3.14 Å, Ti–Ac 4.4 per nm² at 3.16–3.29 Å", "structure": {"cell_A": [[4.173, 0.0, 0.0], [-2.086, 10.841, 0.0], [0.0, 0.0, 38.4]], "symbols": "H Ac H H Ac H H Ac H H Ac H H Ac H H Ac H H Ac H H Ac H H Ac H H Ac H H Ac H H Ac H Ti N Ti N Ti N Ti N Ti N Ti N Ti N Ti N Ti N Ti N Ti N Ti N Ti N Ti N Ti N Ti N Ti N Ti N Ti N Ti N Ti N Ti N Ti N Ti N Ti N Ti N Ti N Ti N Ti N Ti N", "substrate_atoms": 36, "positions_from_the_learned_potential_A": [[-0.01, 2.42, 7.04], [4.17, 0.0, 7.8], [2.07, 1.21, 8.61], [0.0, 0.01, 10.28], [2.09, 1.21, 11.17], [0.0, 2.41, 11.97], [2.09, 1.2, 13.67], [0.0, 2.43, 14.45], [-0.0, 0.03, 15.38], [0.0, 2.53, 17.03], [2.09, 10.6, 17.97], [2.08, 1.21, 18.05], [2.08, 6.03, 7.04], [2.08, 3.62, 7.8], [-0.02, 4.82, 8.61], [2.09, 3.62, 10.28], [0.0, 4.82, 11.17], [2.09, 6.02, 11.97], [0.0, 4.82, 13.67], [2.09, 6.0, 14.48], [2.08, 3.58, 15.39], [2.09, 6.01, 17.0], [2.09, 3.69, 17.9], [0.0, 4.94, 18.7], [-0.01, 9.64, 7.04], [-0.01, 7.23, 7.8], [2.07, 8.43, 8.61], [0.0, 7.23, 10.28], [2.09, 8.43, 11.17], [0.0, 9.64, 11.97], [2.09, 8.43, 13.67], [-0.0, 9.62, 14.46], [-0.0, 7.22, 15.28], [0.0, 9.6, 16.96], [0.01, 7.27, 17.85], [2.09, 8.06, 18.75], [2.1, 0.92, 31.18], [0.01, 0.92, 31.36], [0.01, 0.92, 29.18], [2.09, 0.92, 29.2], [2.09, 0.92, 27.1], [0.01, 0.92, 27.08], [0.01, 0.91, 25.0], [2.09, 0.92, 25.03], [2.09, 0.88, 22.95], [0.01, 0.92, 22.94], [0.01, 0.97, 21.0], [2.09, 0.93, 20.79], [2.1, 5.26, 31.18], [0.01, 5.26, 31.36], [0.01, 5.26, 29.18], [2.09, 5.26, 29.2], [2.09, 5.26, 27.1], [0.01, 5.26, 27.08], [0.01, 5.26, 24.94], [2.09, 5.26, 24.97], [2.09, 5.28, 22.8], [0.01, 5.27, 22.82], [0.01, 5.13, 20.74], [2.09, 5.15, 20.66], [0.01, 3.09, 31.18], [2.1, 3.09, 31.36], [2.09, 3.09, 29.18], [0.01, 3.09, 29.2], [0.01, 3.09, 27.1], [2.1, 3.09, 27.08], [2.09, 3.1, 24.99], [0.01, 3.09, 25.01], [0.0, 3.14, 22.92], [2.09, 3.09, 22.94], [2.09, 3.0, 21.0], [0.01, 3.03, 20.72], [2.1, 9.59, 31.18], [0.01, 9.6, 31.36], [0.01, 9.59, 29.18], [2.09, 9.59, 29.2], [2.09, 9.59, 27.1], [0.01, 9.59, 27.08], [0.01, 9.59, 24.96], [2.09, 9.58, 24.99], [2.09, 9.56, 22.85], [0.01, 9.58, 22.86], [0.01, 9.66, 20.85], [2.09, 9.7, 20.69], [0.01, 7.42, 31.18], [2.1, 7.43, 31.36], [2.09, 7.42, 29.18], [0.01, 7.42, 29.2], [0.01, 7.43, 27.1], [2.1, 7.43, 27.08], [2.09, 7.42, 24.93], [0.01, 7.42, 24.95], [0.01, 7.41, 22.75], [2.09, 7.42, 22.8], [2.09, 7.53, 20.72], [0.01, 7.44, 20.59]], "relaxed_positions_A": [[-0.01, 2.42, 7.04], [4.17, 0.0, 7.8], [2.07, 1.21, 8.61], [0.0, 0.01, 10.28], [2.09, 1.21, 11.17], [0.0, 2.41, 11.97], [2.09, 1.2, 13.67], [-0.0, 2.43, 14.52], [-0.0, 0.04, 15.4], [-0.01, 2.44, 17.12], [2.08, 10.62, 17.95], [2.08, 1.18, 17.93], [2.08, 6.03, 7.04], [2.08, 3.62, 7.8], [-0.02, 4.82, 8.61], [2.09, 3.62, 10.28], [0.0, 4.82, 11.17], [2.09, 6.02, 11.97], [0.0, 4.82, 13.67], [2.08, 5.99, 14.55], [2.09, 3.57, 15.42], [2.08, 6.0, 17.06], [2.08, 3.66, 17.92], [-0.0, 4.92, 18.78], [-0.01, 9.64, 7.04], [-0.01, 7.23, 7.8], [2.07, 8.43, 8.61], [0.0, 7.23, 10.28], [2.09, 8.43, 11.17], [0.0, 9.64, 11.97], [2.09, 8.43, 13.67], [-0.0, 9.62, 14.52], [-0.0, 7.21, 15.33], [-0.01, 9.56, 17.05], [0.0, 7.22, 17.89], [2.09, 8.01, 18.82], [2.09, 0.93, 31.21], [0.01, 0.94, 31.39], [0.01, 0.94, 29.22], [2.09, 0.94, 29.24], [2.09, 0.94, 27.14], [0.01, 0.94, 27.11], [0.01, 0.94, 25.01], [2.09, 0.93, 25.06], [2.09, 0.91, 22.98], [0.01, 0.94, 22.95], [0.01, 1.0, 21.0], [2.1, 0.96, 20.81], [2.09, 5.27, 31.21], [0.01, 5.27, 31.39], [0.01, 5.27, 29.22], [2.09, 5.27, 29.24], [2.09, 5.27, 27.14], [0.01, 5.27, 27.11], [0.01, 5.28, 24.95], [2.09, 5.28, 25.01], [2.09, 5.31, 22.84], [0.01, 5.29, 22.86], [0.0, 5.15, 20.8], [2.09, 5.18, 20.67], [0.01, 3.1, 31.21], [2.1, 3.11, 31.39], [2.09, 3.1, 29.22], [0.01, 3.1, 29.24], [0.01, 3.11, 27.14], [2.09, 3.11, 27.11], [2.09, 3.12, 25.0], [0.01, 3.11, 25.05], [0.01, 3.15, 22.96], [2.1, 3.11, 22.95], [2.1, 3.02, 21.02], [0.01, 3.06, 20.74], [2.09, 9.61, 31.21], [0.01, 9.61, 31.39], [0.01, 9.61, 29.22], [2.09, 9.61, 29.24], [2.09, 9.61, 27.14], [0.01, 9.61, 27.11], [0.01, 9.59, 24.98], [2.09, 9.61, 25.02], [2.09, 9.59, 22.9], [0.01, 9.6, 22.87], [0.01, 9.71, 20.88], [2.09, 9.71, 20.71], [0.01, 7.44, 31.21], [2.1, 7.44, 31.39], [2.09, 7.44, 29.22], [0.01, 7.44, 29.24], [0.01, 7.44, 27.14], [2.09, 7.44, 27.11], [2.09, 7.44, 24.95], [0.01, 7.44, 25.0], [0.01, 7.43, 22.81], [2.09, 7.44, 22.84], [2.09, 7.57, 20.77], [0.01, 7.45, 20.65]], "largest_force_eV_per_A": 0.074}, "run_times": ["structure search with the learned potential PET-MAD and D3 (96 atoms): 135 s on 16 vCPUs (AMD EPYC).", "r²SCAN+rVV10 relaxation of a slab in our DFT code, 2 runs (36 to 96 atoms): 90 to 1,344 s each on 16 vCPUs (Intel Xeon).", "r²SCAN+rVV10 single point of a slab in our DFT code, 2 runs (36 to 96 atoms): 75 to 984 s each on 16 vCPUs (AMD EPYC, Intel Xeon).", "r²SCAN+rVV10 relaxation of a slab in our DFT code (60 atoms): 45 s on 16 vCPUs (Intel Xeon).", "r²SCAN+rVV10 single point of a slab in our DFT code (60 atoms): 67 s on 16 vCPUs (Intel Xeon)."]}